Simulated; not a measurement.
{"formula": "Sc4Ag3Au", "space_group": "P4/mmm", "property": "electric field gradients and quadrupole couplings", "method": {"name": "r²SCAN", "program": "dft", "known_error": "These runs use's own PAW data, which differ from the ground state's."}, "notes": ["The gradients are for atoms at rest. Vzz is the tensor's principal value of largest size. A coupling is the size of eQVzz/h, for the isotope's tabulated quadrupole moment Q (Stone, IAEA, INDC(NDS)-0833, 2021). A site's number counts its element's sites in the structure's order.", "Spin–orbit coupling is left out, which can move the gradients at and beside Au. In our tests it moved some heavy elements' by next to nothing, and Bi's in Bi₂Se₃ by over half."], "values": {"sites": {"Sc1": {"Vzz_1e21_V_per_m2": -0.16, "asymmetry": 0.0, "isotope": "45Sc", "quadrupole_coupling_size_MHz": 0.828, "highest_NQR_line_MHz": 0.177}, "Sc2": {"Vzz_1e21_V_per_m2": 0.15, "asymmetry": 0.0, "isotope": "45Sc", "quadrupole_coupling_size_MHz": 0.773, "highest_NQR_line_MHz": 0.166}, "Ag1": {"Vzz_1e21_V_per_m2": null}, "Ag2": {"Vzz_1e21_V_per_m2": 0.87, "asymmetry": 0.0}, "Au": {"Vzz_1e21_V_per_m2": -5.82, "asymmetry": 0.0, "Vzz_axis": "along c", "isotope": "197Au", "quadrupole_coupling_size_MHz": 77.0, "highest_NQR_line_MHz": 38.5}}}, "structure": {"cell": {"a": 3.41, "c": 13.607}, "sites": [["Sc", "2g", 0, 0, 0.1259], ["Sc", "2g", 0, 0, 0.3782], ["Ag", "1c", 0.5, 0.5, 0], ["Ag", "2h", 0.5, 0.5, 0.2507], ["Au", "1d", 0.5, 0.5, 0.5]], "relaxed_in": "r²SCAN", "starting_structure": "a calculated one from the Alexandria database"}, "ground_state": {"method": "r²SCAN", "program": "dft", "energy_above_hull_meV_per_atom": 26, "magnetic_order": "none"}, "notes_on_the_results": {"notes": ["In 10²¹ V/m², Vzz comes out as +0.18 (asymmetry 0.00) at Ag1. That isn't given as a value, since it changes much with the k-points.", "By Löwdin's projections in the DFT code, Au's d orbitals hold 9.59 electrons, and dxy + dx²−y² − (dxz + dyz)/2 − dz² is +0.01, with z along the axis of Vzz. These counts move charge from anions to cations, so they compare only between sites with like neighbours, and to about 0.03 electron. A positive imbalance makes Vzz more positive, but uneven p orbitals, which aren't counted, often outweigh it.", "The gradient at Au is less sure than the known error says. Those of linear gold(I) were 11 to 38% too small, and those of square-planar gold(III) up to 1.9 mm/s off, most of all where the measured one is near zero.", "At Sc1, Sc2 and Ag2, a coarser mesh of k-points may change the gradient by up to a quarter, or by 0.04 × 10²¹ V/m² where it is small."]}, "run_times": {"this_property": ["r²SCAN single point with electric field gradients (8 atoms, 2,592 k-points): 2.5 min on 4 vCPUs (Intel Xeon).", "r²SCAN single point with electric field gradients on a coarser k-mesh as a check (8 atoms, 1,176 k-points): 24 s on 4 vCPUs (Intel Xeon).", "r²SCAN single point (8 atoms, 600 k-points): 24 s on 4 vCPUs (AMD EPYC).", "Together these used 13 vCPU-minutes."]}}